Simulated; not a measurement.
{"formula": "Ag2WO4", "space_group": "Pnnm", "property": "the optical frequencies, with the atoms that move in each", "method": {"name": "lattice dynamics at Γ, starting from the crystal as relaxed in PBE+U (U = 6.2 eV on W)", "program": "our DFT code", "run_in": "PBE+U", "as_run": ["Our DFT code calculated the vibrations at Γ by perturbation theory in PBE+U, for the relaxed crystal."], "in_general": "The harmonic frequencies at the zone centre of the primitive cell are calculated in the ground state's own method and magnetic order, for a metal or an insulator. They leave out the longitudinal shift, anharmonicity and the rest of the zone, so they can't show that a crystal is stable. Against 15 or more crystals' measurements, r²SCAN's and HSE06's highest frequency was typically 2 or 3% off, more if soft. Our DFT code gives the force constants, or VASP the forces on displaced atoms, from which our own scripts take them. The scripts impose the crystal's symmetry and the acoustic sum rule, and find the modes."}, "notes": ["Our DFT code calculated the vibrations at Γ by perturbation theory in PBE+U, for the relaxed crystal."], "caution": "Some of these results are doubtful; see the notes after them.", "values": {"lowest_optical_vibration_at_Γ_in_cm⁻¹": 11, "highest_vibration_at_Γ_without_the_longitudinal_shift_in_cm⁻¹": 860}, "structure": {"cell": {"a": 6.2, "b": 10.228, "c": 12.713}, "sites": [["Ag", "2a", 0, 0, 0], ["Ag", "2c", 0, 0.5, 0], ["Ag", "4e", 0, 0, 0.2799], ["Ag", "8h", 0.0142, 0.2452, 0.1419], ["W", "4f", 0, 0.5, 0.3601], ["W", "4g", 0.4826, 0.7248, 0], ["O", "4g", 0.2991, 0.391, 0], ["O", "4g", 0.3394, 0.9165, 0], ["O", "8h", 0.1617, 0.6555, 0.393], ["O", "8h", 0.1871, 0.1742, 0.391], ["O", "8h", 0.1891, 0.4267, 0.2713]], "relaxed_in": "PBE+U (U = 6.2 eV on W)", "starting_structure": "a calculated one from the Materials Project"}, "notes_on_the_results": {"notes": ["Optical vibrations at Γ in cm⁻¹, each with the element that has the largest share of its kinetic energy: 11 (77% Ag), 14 (65% Ag), 16 (69% Ag), 26 (95% Ag), 27 (56% Ag), 28 (87% Ag), 30 (44% Ag), 32 (79% Ag), 32 (99% Ag), 34 (87% Ag), 38 (95% Ag), 39 (45% W), 39 (60% Ag), 39 (94% Ag), 41 (98% Ag), 42 (99% Ag), 44 (67% Ag), 45 (66% Ag), 46 (99% Ag), 46 (94% Ag), 47 (62% Ag), 49 (97% Ag), 51 (62% Ag), 51 (62% Ag), 53 (75% Ag), 55 (41% W), 55 (55% Ag), 57 (84% Ag), 59 (93% Ag), 60 (85% Ag), 62 (97% Ag), 63 (86% Ag), 63 (81% Ag), 64 (98% Ag), 64 (67% Ag), 66 (89% Ag), 67 (95% Ag), 68 (85% Ag), 69 (81% Ag), 72 (98% Ag), 72 (46% W), 72 (97% Ag), 72 (72% Ag), 82 (51% W), 88 (44% W), 99 (54% Ag), 100 (62% Ag), 100 (62% Ag), 103 (59% Ag), 104 (52% Ag), 105 (50% Ag), 106 (77% W), 108 (78% W), 115 (57% W), 119 (56% W), 119 (62% O), 120 (84% Ag), 121 (83% Ag), 132 (66% O), 148 (55% O), 148 (46% O), 154 (48% Ag), 154 (51% Ag), 155 (44% W), 156 (46% Ag), 161 (94% O), 161 (92% O), 171 (53% O), 174 (78% W), 174 (78% W), 175 (55% O), 181 (39% Ag), 186 (71% O), 187 (40% Ag), 187 (59% O), 194 (63% W), 196 (59% W), 197 (64% O), 197 (66% O), 203 (86% O), 203 (83% O), 206 (85% O), 211 (89% O), 222 (69% O), 224 (84% O), 224 (75% O), 227 (75% O), 241 (98% O), 249 (94% O), 253 (98% O), 256 (93% O), 271 (83% O), 277 (87% O), 283 (94% O), 284 (99% O), 287 (96% O), 296 (98% O), 302 (81% O), 307 (83% O), 315 (90% O), 316 (91% O), 318 (91% O), 324 (92% O), 325 (92% O), 325 (89% O), 327 (90% O), 327 (88% O), 329 (95% O), 336 (84% O), 338 (96% O), 346 (90% O), 346 (91% O), 348 (99% O), 356 (99% O), 357 (91% O), 360 (90% O), 362 (86% O), 368 (93% O), 373 (90% O), 374 (94% O), 375 (92% O), 379 (91% O), 389 (93% O), 403 (99% O), 411 (96% O), 413 (96% O), 416 (96% O), 451 (99% O), 452 (99% O), 456 (100% O), 457 (100% O), 482 (99% O), 484 (99% O), 522 (96% O), 524 (95% O), 531 (97% O), 543 (97% O), 562 (94% O), 564 (94% O), 603 (96% O), 608 (95% O), 632 (96% O), 634 (95% O), 641 (95% O), 664 (95% O), 707 (91% O), 713 (91% O), 713 (92% O), 740 (91% O), 744 (91% O), 746 (91% O), 747 (91% O), 754 (91% O), 766 (92% O), 774 (92% O), 776 (90% O), 777 (91% O), 839 (98% O), 839 (98% O), 844 (97% O), 848 (98% O), 853 (97% O), 854 (97% O), 858 (96% O), 860 (96% O). In a polar crystal these are the transverse frequencies.", "The lowest frequency is too near zero to tell whether the crystal would distort, since for such a vibration a real one under 20 cm⁻¹ can't be told from an imaginary one.", "Each element's frequency in cm⁻¹, if one of its atoms moved in every primitive cell, all in step, with the other atoms held, as a root mean square over sites and directions: Ag 97, W 249 and O 476. The root mean square of all the frequencies at Γ, with the three acoustic ones as zero, is 375 cm⁻¹."], "on_the_method": {"caveats": ["The lowest frequency is too near zero to tell whether the crystal would distort, since for such a vibration a real one under 20 cm⁻¹ can't be told from an imaginary one."]}}, "run_times": {"this_calculation": ["Our DFT code, PBE+U DFPT Γ-point phonons with their ground state (56 atoms, 24 k-points): 4.2 h on 16 vCPUs (Intel Xeon)."]}}